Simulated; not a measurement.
{"formula": "Ti6TaNb2", "space_group": "Ibam", "property": "electric field gradients and quadrupole couplings", "method": {"name": "r²SCAN", "program": "dft", "known_error": "In our tests on 74 crystals, 83 quadrupole couplings of various elements lay typically 10% from the measured ones, and within 25% four times in five, though small ones can be far off."}, "notes": ["The gradients are for atoms at rest. Vzz is the tensor's principal value of largest size. A coupling is the size of eQVzz/h, for the isotope's tabulated quadrupole moment Q (Stone, IAEA, INDC(NDS)-0833, 2021). A site's number counts its element's sites in the structure's order.", "Spin–orbit coupling is left out, which can move the gradients at and beside Ta. In our tests it moved some heavy elements' by next to nothing, and Bi's in Bi₂Se₃ by over half."], "caution": "Some of these results are doubtful; see the notes after them.", "structure": {"cell": {"a": 5.034, "b": 7.455, "c": 16.982}, "sites": [["Ti", "8h", 0, 0, 0.0855], ["Ti", "16k", 0.0821, 0.3232, 0.1673], ["Ta", "4a", 0, 0, 0.25], ["Nb", "8j", 0.0963, 0.6709, 0]], "relaxed_in": "r²SCAN", "starting_structure": "a calculated one from the Alexandria database"}, "values": {"sites": {"Ti1": {"Vzz_1e21_V_per_m2": 3.78, "asymmetry": 0.72, "isotope": "49Ti", "quadrupole_coupling_size_MHz": 22.6, "highest_NQR_line_MHz": 4.58}, "Ti2": {"Vzz_1e21_V_per_m2": 3.94, "asymmetry": 0.44, "isotope": "49Ti", "quadrupole_coupling_size_MHz": 23.6, "highest_NQR_line_MHz": 4.95}, "Ta": {"Vzz_1e21_V_per_m2": 14.3, "asymmetry": 0.96, "isotope": "181Ta", "quadrupole_coupling_size_MHz": 1099, "highest_NQR_line_MHz": 212}, "Nb": {"Vzz_1e21_V_per_m2": 5.4, "asymmetry": 0.57, "Vzz_axis": "towards a neighbouring Nb", "isotope": "93Nb", "quadrupole_coupling_size_MHz": 41.8, "highest_NQR_line_MHz": 6.77}}}, "ground_state": {"method": "r²SCAN", "program": "dft", "energy_above_hull_meV_per_atom": 67, "magnetic_order": "none"}, "notes_on_the_results": {"notes": ["By Löwdin's projections, Nb's d orbitals hold 4.54 electrons, and dxy + dx²−y² − (dxz + dyz)/2 − dz² is 0.00, with z along the axis of Vzz. These counts move charge from anions to cations, so they compare only between sites with like neighbours, and to about 0.03 electron. A positive imbalance makes Vzz more positive, but uneven p orbitals, which aren't counted, often outweigh it.", "At Ti1, Ti2 and Ta, a coarser mesh of k-points may change the gradient by up to a quarter, or by 0.04 × 10²¹ V/m² where it is small.", "Where the asymmetry is near 1, Vzz's sign and axis say little."]}, "run_times": {"this_property": ["r²SCAN single point with electric field gradients, 2 runs (18 atoms): 19 s (320 k-points) and 39 s (648 k-points) on 16 vCPUs (Intel Xeon).", "r²SCAN single point (18 atoms, 320 k-points): 23 s on 16 vCPUs (Intel Xeon).", "Together these used 22 vCPU-minutes."]}}